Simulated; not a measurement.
{"formula": "SbAsO3", "space_group": "P2_1/c", "property": "point defect", "of": {"defect": "interstitial As"}, "method": {"name": "DD-RSH-CAM supercell at one k-point, with the atoms held where r²SCAN+rVV10 left them after a search in PBEsol, and corrected for its size", "program": "VASP 6.6.1, with our DFT code for the band gap and the permittivities, and pydefect 0.10.1 for the correction", "known_error": "This sort of defect wasn't checked systematically, but donors' levels deeper than 0.1 eV were 0.4 eV from measured ones on average, and anion vacancies' 0.2 eV."}, "notes": ["Charges from +3 to −1 were calculated, in a supercell of 80 atoms whose images lie 10.2 Å apart. There, at one mean-value k-point, away from Γ, VASP relaxed 19 defect structures with PBEsol, and then, with r²SCAN+rVV10, the best at each charge that the defect held. A relaxation stops, often at its first step in the second functional, once it is predicted to gain under 4 meV more in the first or 8 meV in the second, and that gain is counted. One that runs out of steps may have up to 50 meV left. The size correction (after Kumagai and Oba) uses a static permittivity of 7.3 to 11.3 by axis.", "The search stops at a charge of +3, though the defect has more electrons to lose. So a level may be missing where the Fermi level is low.", "Each charge's spin was chosen at a k-point that splits degenerate levels, and in PBEsol unless another came close there, so a higher one may be the true one. Only its likeliest places were calculated, so a lower one may have been missed. Only the nearest neighbours are listed, so longer bonds may be left out.", "In our tests on nine oxides of Zn, Cd or main-group metals, DD-RSH-CAM's gap was always wider than the measured one, by 0.7 eV on average. So this gap may be too wide, and levels may lie nearer one edge or both than is given.", "The remaining notes are on the crystal's structure and ground state.", "The gap in r²SCAN+rVV10 is typically 20 to 30% too narrow, by our tests."], "caution": "Some of these results are doubtful; see the notes after them.", "structure": {"cell": {"a": 4.553, "b": 13, "c": 6.735, "beta": 127.26}, "sites": [["Sb", "4e", 0.1846, 0.1444, 0.1772], ["As", "4e", 0.2801, 0.094, 0.7442], ["O", "4e", 0.0162, 0.5935, 0.6658], ["O", "4e", 0.1369, 0.2102, 0.5687], ["O", "4e", 0.3452, 0.6396, 0.4526]], "relaxed_in": "r²SCAN+rVV10", "starting_structure": "a measured one from the Crystallography Open Database"}, "values": {"host_band_gap_eV": 5.39, "stable_charges": [3, 0, -1], "further_charges_may_be_stable": true, "transition_levels": [{"charges": "+3/0", "above_valence_band_eV": 2.29, "below_conduction_band_eV": 3.09}, {"charges": "0/-1", "above_valence_band_eV": 3.94, "below_conduction_band_eV": 1.44}]}, "ground_state": {"method": "r²SCAN+rVV10", "program": "our DFT code", "energy_above_hull_meV_per_atom": 0, "magnetic_order": "none"}, "notes_on_the_results": {"notes": ["VASP then ran DD-RSH-CAM on five of the defect's structures and on the perfect cell, with the atoms held. Those are the states that were stable in r²SCAN or might become so, and the hybrid hasn't tested any other charge. The valence-band top is the perfect cell's highest level, moved by r²SCAN's step from its k-point to the true top, and the gap of 5.4 eV is DD-RSH-CAM's by our DFT code. These values leave out spin–orbit coupling, which narrows the ground state's gap by 0.03 eV. DD-RSH-CAM's share of exact exchange falls from 100% at short range to 23% at long range, which is the inverse of the crystal's electronic permittivity, and is half way between at 0.4 Å.", "As the Fermi level rises through the gap, the defect's charge goes from +3 to 0, then −1. (+3/0) lies 2.29 eV above the valence-band top and 3.09 eV below the conduction-band bottom. It takes more than one electron at once (negative U), and there the charge +2 lies 0.48 eV higher and +1 lies 0.05 eV higher. (0/−1) lies 3.94 eV above the valence-band top and 1.44 eV below the conduction-band bottom.", "Counting from the valence-band top, the study from r²SCAN+rVV10's energies, in HSE06's gap of 4.5 eV, has (+3/+1) at 1.79 eV; (+1/0) at 1.92 eV; (0/−1) at 2.85 eV. That puts (+3/+1) 2.71 eV, (+1/0) 2.57 eV and (0/−1) 1.65 eV below HSE06's conduction-band bottom.", "At a charge of +3, it has 3 O at 1.80 to 1.90 Å, and one Sb atom has moved 0.9 Å away from it. At a charge of 0, with one unpaired electron and 62% of the atoms' spin on one As, it has 1 O at 1.84 Å, and one O atom has moved 1.3 Å away from it. At a charge of −1, it has 1 O at 1.83 Å, and one O atom has moved 0.8 Å off its site.", "At a charge of 0, DD-RSH-CAM leaves a force of 1.8 eV/Å, net of any in the perfect cell, on an atom, so that state might gain up to some tenths of an eV by relaxing."]}, "run_times": {"this_property": ["Our DFT code, r²SCAN DFPT permittivity and Born charges with their ground state (20 atoms, 30 k-points, further k-points of its own for the field's response): 19 s on 16 vCPUs (AMD EPYC).", "Our DFT code, RPA@r²SCAN dielectric matrix at one q-point with its ground state (20 atoms, 4 k-points, 1,324 empty bands, 150 eV screening cutoff): 49 s on 16 vCPUs (AMD EPYC).", "Our DFT code, DD-RSH-CAM single point (20 atoms, 16 k-points): 73 s on 16 vCPUs (AMD EPYC).", "Our DFT code, DD-RSH-CAM's screened stand-in single point with band energies (20 atoms, 16 k-points, bands at 3 k-points): 1.9 min on 16 vCPUs (AMD EPYC).", "Our DFT code, r²SCAN single point (20 atoms, 30 k-points): 13 s on 4 vCPUs (AMD EPYC).", "Our DFT code, r²SCAN single point (20 atoms, 112 k-points): 9 s on 16 vCPUs (AMD EPYC).", "Our DFT code, r²SCAN single point with band energies, 2 runs (20 atoms, 30 k-points): 9 s (bands at 48 k-points) and 10 s (bands at 83 k-points) on 16 vCPUs (AMD EPYC).", "Our DFT code, r²SCAN single point with band energies, 2 runs (20 atoms): 17 s (30 k-points, bands at 20 k-points) and 18 s (72 k-points, bands at 4 k-points) on 4 vCPUs (AMD EPYC).", "Our DFT code, HSE06 single point with band energies (20 atoms, 16 k-points, bands at 3 k-points): 73 s on 16 vCPUs (AMD EPYC).", "Our DFT code, r²SCAN DFPT Γ-point phonons, permittivity and Born charges with their ground state (20 atoms, 30 k-points, further k-points of its own for the field's response): 62 s on 16 vCPUs (AMD EPYC).", "pydefect, finite-size charge corrections, 25 runs: 2 to 3 s each on 4 vCPUs (AMD EPYC), summing to 55 s.", "Its runs, timed or not, include those on the perfect crystal, and the semilocal search for the defect's structures."]}}